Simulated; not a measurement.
{"material": "amorphous SiO₂/largely crystalline HfO₂ with an oxide layer of 75% Tb and 25% Sc", "family": "dipole layers between amorphous silica and largely crystalline hafnia", "design": {"dopant": "Sc", "codopant": "Tb", "share": 75}, "added_cations_1e14_per_cm2": {"Sc": 1.81, "Tb": 5.44}, "method": "Learned potentials made this structure. NEP89 quenched the two films, and PET-MAD relaxed them, and then, with every mass set to 25 u, melted the middle of the stack at 5000 K, held it at 3200 K for 4.5 ps, cooled it to 1400 K in 9 ps and then to 100 K, and relaxed it. r²SCAN in our DFT code at 500 eV (PAW, Γ point, dipole correction) then relaxed it for up to 12 steps, towards 0.12 eV/Å. Atoms tagged 0 stayed where the potentials put them, and those tagged 2 moved as one body. The undoped stacks' and crystalline oxides' values were calculated beforehand in our DFT code, with the same PAW files. A threshold shift is the vacuum step of a blank, which is the same stack with a layer of HfO₂, less this stack's. The learned potential is poor for open 4f shells, so it melted Y in place of Tb, and only the DFT relaxation tells the two apart. There Tb is trivalent, with its 4f electrons held in the core, so their levels are left out of the gap.", "check_against_measurements": "This method missed its check: for six elements, differences between mean shifts were 0.32 V off, where 0.25 was allowed and predicting no change gives 0.44. That supports a large change's direction, and not its size. The other quantities are unchecked. Measured with Sc alone, in other stacks: −0.05 V for a whole film of its oxide, with fixed charge taken out (Adachi et al., ECS Transactions 11(4), 157, 2007). No measured shift was compared for Tb.", "limits": "There is no silicon channel, gate metal or fixed charge, and the layer was put at the interface by hand. The potentials have no explicit long-range electrostatics. PET-MAD's energies favour large dipoles more than r²SCAN's do, so it probably exaggerates differences between layers. The slab's free faces can set its gap. The melt's height is fixed by an assumed volume for each oxide, which the added thickness mostly repeats.", "note": "This is one small glass. Its step scatters from glass to glass by 0.6 to 1.2 V, depending on the layer, so only the mean of many is a prediction. A state's shares are as our DFT code divides it among the atoms, and another division would give other shares.", "caution": "Some of these results are doubtful; see the notes after them.", "zero_of_the_shifts": "The blank only adds HfO₂ to HfO₂, which should shift nothing, yet its vacuum step lies 0.26 ± 0.05 V from that of the stack with no layer, for an unknown cause. So the zero of these shifts is unsure by about that much, and those from the blank were mostly more negative than the measured ones. This layer's mean shift is negative from the blank and positive from the stack with no layer, so the calculation doesn't show which way it moves a threshold.", "threshold_shift_of_all_cells_V": {"mean": -0.254, "standard_error": 0.078, "cells": 127, "mean_from_the_stack_with_no_layer": 0.014}, "r2SCAN": {"vacuum_step_hafnia_less_silica_eV": -1.991, "slab_gap_eV": 3.729, "highest_filled_state_shares": {"Si": 0.02, "O": 0.95, "Hf": 0.0, "Tb": 0.03, "Sc": 0.0}, "lowest_empty_state_shares": {"Si": 0.0, "O": 0.4, "Hf": 0.56, "Tb": 0.0, "Sc": 0.03}, "threshold_shift_V": 0.158, "largest_force_left_eV_per_angstrom": 0.109, "dopants": {"Sc": {"effective_coordination_number": 4.93, "oxygen_bond_angstrom": 2.09, "share_of_its_oxygens_on_Si": 0.6, "share_of_its_oxygens_on_Hf": 0.6}, "Tb": {"effective_coordination_number": 5.77, "oxygen_bond_angstrom": 2.304, "share_of_its_oxygens_on_Si": 0.57, "share_of_its_oxygens_on_Hf": 0.6}}, "Si_O_Si_bridges": 39, "oxygens_on_one_Si": 18, "O_O_bonds": 0}, "structure_from_the_learned_potentials": {"cell_angstrom": [10.5, 10.5, 29.0], "elements": "Si O O O O Si O Si O O O O O O O O Si O O O O Si Si O Si Si Si Si O O O O O O O O O Si O O O Si Si O O O Si O Si Si Si Si O O Si O O O O O O O Si Si O O Si Si O Si O O Hf O O O Hf O O Hf O Hf Hf Hf O O O Hf Hf Hf O O O O O O O O O O O Hf O Hf Hf O O O Hf Hf O Hf O Hf O O O O O Hf Hf O O O O O Hf O O O O Hf Hf O Hf O O O O O O O Hf Hf Tb O Sc Tb Tb Sc O Tb O Tb O O O O O O O O Tb O", "tags": "11111001100110100000000001110111011111111100100110011011011010110000000121211111112121121212121212212222112111111121222221222111221221112222122211111111111111111111", "positions_angstrom": [[3.905, 0.829, 11.673], [2.349, 4.769, 12.032], [5.4, 0.87, 12.253], [4.632, 8.666, 11.681], [3.967, 0.232, 10.134], [8.188, 0.898, 6.738], [1.486, 5.811, 5.089], [3.936, 7.335, 12.095], [0.012, 6.025, 11.771], [5.612, 6.841, 7.085], [10.018, 4.666, 8.348], [9.614, 0.919, 11.634], [0.15, 2.642, 15.902], [2.063, 1.444, 7.709], [8.828, 9.321, 10.255], [3.98, 1.221, 5.76], [5.26, 0.381, 6.331], [0.76, 6.857, 7.404], [5.217, 0.581, 7.931], [10.128, 4.132, 5.842], [8.543, 2.496, 7.064], [6.962, 6.324, 7.884], [1.515, 7.2, 5.998], [6.756, 0.891, 5.926], [4.861, 9.972, 9.039], [1.499, 5.917, 11.253], [0.204, 1.555, 10.639], [6.426, 2.69, 15.458], [9.312, 0.175, 5.763], [4.929, 6.119, 11.652], [8.838, 4.668, 14.241], [3.513, 7.625, 13.758], [3.102, 7.544, 6.212], [0.121, 8.869, 12.073], [5.096, 2.577, 16.382], [3.356, 2.38, 11.591], [6.285, 9.474, 9.688], [2.121, 3.195, 12.19], [1.297, 0.35, 10.193], [10.274, 1.732, 9.072], [6.56, 5.763, 9.436], [7.323, 4.976, 13.688], [1.259, 4.335, 5.802], [4.125, 8.691, 8.346], [1.597, 5.696, 9.652], [7.865, 5.227, 7.018], [2.407, 1.551, 6.078], [7.304, 7.441, 11.51], [1.316, 1.907, 14.928], [0.943, 5.465, 8.225], [9.067, 4.085, 7.097], [7.756, 9.17, 9.058], [6.546, 1.127, 15.018], [0.387, 9.993, 7.628], [9.382, 9.816, 11.7], [3.54, 0.747, 18.042], [1.448, 0.438, 5.382], [8.417, 9.53, 12.977], [3.23, 9.299, 15.825], [7.754, 7.709, 8.317], [0.787, 2.862, 11.313], [8.077, 10.421, 8.083], [6.498, 6.113, 11.077], [4.226, 8.174, 15.128], [0.643, 8.482, 5.445], [5.111, 9.277, 6.006], [0.287, 9.986, 6.005], [4.492, 8.036, 6.89], [2.027, 2.975, 5.345], [0.948, 0.635, 8.629], [1.867, 4.512, 7.305], [2.405, 7.246, 11.577], [8.505, 9.625, 22.373], [8.803, 2.649, 20.213], [4.624, 9.618, 23.859], [3.577, 2.602, 20.138], [7.594, 2.727, 18.518], [6.334, 3.888, 14.392], [8.968, 4.299, 18.246], [4.903, 7.859, 19.782], [5.987, 0.278, 17.697], [7.484, 9.547, 18.51], [0.671, 0.864, 23.47], [9.89, 8.023, 16.56], [7.39, 0.876, 22.09], [6.414, 7.778, 18.096], [7.132, 6.548, 14.143], [5.922, 0.871, 23.483], [7.602, 6.102, 18.644], [3.262, 6.11, 22.379], [3.532, 9.606, 20.235], [1.816, 9.612, 23.897], [0.911, 6.098, 20.103], [4.625, 6.113, 23.86], [8.12, 9.158, 16.339], [1.817, 6.109, 23.898], [8.712, 9.704, 20.259], [7.07, 6.125, 23.911], [1.82, 2.61, 23.896], [3.671, 4.555, 18.22], [4.675, 4.369, 21.895], [0.673, 7.862, 23.474], [4.671, 0.866, 21.898], [0.672, 4.362, 23.473], [10.041, 0.81, 19.817], [0.749, 2.381, 19.394], [4.628, 2.621, 23.852], [8.876, 6.037, 20.224], [4.946, 4.321, 19.759], [10.326, 7.846, 19.875], [3.564, 6.072, 20.288], [4.729, 0.75, 19.724], [1.053, 4.595, 18.013], [10.345, 4.296, 19.726], [9.918, 0.876, 21.886], [8.672, 0.886, 18.192], [9.922, 7.87, 21.89], [4.675, 7.861, 21.901], [9.875, 9.625, 23.844], [5.921, 4.372, 23.485], [8.508, 6.125, 22.379], [0.749, 9.684, 19.67], [7.393, 7.873, 22.093], [7.071, 2.623, 23.905], [7.067, 9.623, 23.902], [6.064, 6.154, 20.04], [2.359, 6.082, 18.631], [7.85, 2.862, 16.346], [2.144, 0.862, 22.082], [9.876, 6.12, 23.852], [6.056, 9.597, 19.952], [8.506, 2.626, 22.374], [3.261, 9.612, 22.38], [6.061, 2.388, 19.729], [4.744, 0.575, 16.145], [0.905, 7.499, 17.925], [9.919, 4.373, 21.889], [2.148, 7.86, 22.089], [7.392, 4.378, 22.094], [2.144, 4.361, 22.084], [6.461, 4.428, 18.302], [9.878, 2.621, 23.846], [5.924, 7.869, 23.488], [3.26, 2.613, 22.375], [2.188, 9.46, 17.93], [4.851, 6.979, 15.961], [9.39, 4.311, 16.093], [2.44, 2.774, 17.909], [6.274, 9.532, 12.616], [6.756, 7.516, 15.865], [5.532, 9.181, 14.869], [9.181, 7.163, 12.874], [2.882, 0.092, 12.706], [9.159, 0.644, 15.775], [0.169, 9.862, 16.838], [2.599, 1.606, 15.89], [10.46, 7.734, 14.718], [1.769, 2.903, 13.751], [3.518, 7.745, 18.318], [8.42, 6.299, 16.622], [0.494, 0.581, 14.437], [7.209, 4.943, 12.06], [1.598, 9.223, 13.579], [8.895, 7.942, 18.519]]}, "structure_after_r2SCAN": {"cell_angstrom": [10.5, 10.5, 29.0], "elements": "Si O O O O Si O Si O O O O O O O O Si O O O O Si Si O Si Si Si Si O O O O O O O O O Si O O O Si Si O O O Si O Si Si Si Si O O Si O O O O O O O Si Si O O Si Si O Si O O Hf O O O Hf O O Hf O Hf Hf Hf O O O Hf Hf Hf O O O O O O O O O O O Hf O Hf Hf O O O Hf Hf O Hf O Hf O O O O O Hf Hf O O O O O Hf O O O O Hf Hf O Hf O O O O O O O Hf Hf Tb O Sc Tb Tb Sc O Tb O Tb O O O O O O O O Tb O", "tags": "11111001100110100000000001110111011111111100100110011011011010110000000121211111112121121212121212212222112111111121222221222111221221112222122211111111111111111111", "positions_angstrom": [[4.007, 0.725, 11.668], [2.383, 4.613, 12.085], [5.548, 0.729, 12.087], [4.67, 8.382, 11.72], [3.925, 0.124, 10.143], [8.188, 0.898, 6.738], [1.486, 5.811, 5.089], [4.045, 6.966, 11.949], [0.042, 5.756, 11.558], [5.612, 6.841, 7.085], [10.018, 4.666, 8.348], [9.667, 0.796, 11.676], [0.327, 1.855, 15.691], [2.063, 1.444, 7.709], [8.69, 9.28, 10.356], [3.98, 1.221, 5.76], [5.26, 0.381, 6.331], [0.76, 6.857, 7.404], [5.217, 0.581, 7.931], [10.128, 4.132, 5.842], [8.543, 2.496, 7.064], [6.962, 6.324, 7.884], [1.515, 7.2, 5.998], [6.756, 0.891, 5.926], [4.861, 9.972, 9.039], [1.565, 5.696, 11.179], [0.201, 1.485, 10.653], [6.624, 1.956, 14.984], [9.312, 0.175, 5.763], [4.997, 5.769, 11.445], [9.07, 3.818, 13.818], [3.633, 6.973, 13.578], [3.102, 7.544, 6.212], [0.219, 8.652, 11.822], [5.312, 1.841, 15.934], [3.437, 2.26, 11.582], [6.269, 9.445, 9.701], [2.181, 3.022, 12.196], [1.299, 0.301, 10.183], [10.252, 1.699, 9.099], [6.598, 5.624, 9.325], [7.6, 4.299, 13.312], [1.259, 4.335, 5.802], [4.125, 8.691, 8.346], [1.739, 5.533, 9.595], [7.865, 5.227, 7.018], [2.407, 1.551, 6.078], [7.302, 7.157, 11.457], [1.502, 1.27, 14.655], [0.943, 5.465, 8.225], [9.067, 4.085, 7.097], [7.74, 9.17, 9.046], [6.727, 0.387, 14.53], [0.387, 9.993, 7.628], [9.509, 9.681, 11.707], [3.84, -0.035, 17.655], [1.448, 0.438, 5.382], [8.637, 9.319, 13.055], [3.467, 8.612, 15.56], [7.754, 7.709, 8.317], [0.838, 2.769, 11.314], [8.077, 10.421, 8.083], [6.576, 5.806, 10.953], [4.453, 7.487, 14.877], [0.643, 8.482, 5.445], [5.111, 9.277, 6.006], [0.287, 9.986, 6.005], [4.492, 8.036, 6.89], [2.027, 2.975, 5.345], [0.948, 0.635, 8.629], [1.867, 4.512, 7.305], [2.477, 7.042, 11.459], [8.824, 8.777, 21.945], [9.081, 1.801, 19.787], [4.944, 8.77, 23.431], [3.875, 1.78, 19.726], [7.86, 1.881, 18.076], [6.564, 3.209, 13.968], [9.231, 3.449, 17.827], [5.209, 7.023, 19.351], [6.284, -0.444, 17.312], [7.767, 8.756, 18.109], [0.99, 0.016, 23.042], [10.19, 7.306, 16.202], [7.709, 0.028, 21.661], [6.696, 6.961, 17.708], [7.479, 5.841, 13.872], [6.241, 0.023, 23.055], [7.909, 5.262, 18.232], [3.582, 5.262, 21.95], [3.82, 8.784, 19.799], [2.135, 8.764, 23.469], [1.228, 5.259, 19.718], [4.944, 5.265, 23.432], [8.36, 8.361, 15.971], [2.136, 5.261, 23.469], [8.969, 8.911, 19.841], [7.389, 5.277, 23.483], [2.139, 1.762, 23.468], [3.967, 3.751, 17.808], [4.994, 3.521, 21.467], [0.992, 7.014, 23.046], [4.99, 0.018, 21.47], [0.991, 3.514, 23.045], [10.308, -0.025, 19.375], [1.033, 1.544, 19.01], [4.947, 1.773, 23.424], [9.194, 5.189, 19.795], [5.247, 3.499, 19.33], [10.626, 6.979, 19.459], [3.878, 5.24, 19.868], [5.045, -0.06, 19.309], [1.326, 3.792, 17.635], [10.628, 3.451, 19.298], [10.237, 0.028, 21.458], [8.93, 0.07, 17.767], [10.241, 7.022, 21.462], [4.994, 7.013, 21.473], [10.194, 8.777, 23.416], [6.241, 3.524, 23.057], [8.827, 5.277, 21.95], [1.008, 8.83, 19.34], [7.712, 7.025, 21.665], [7.39, 1.775, 23.477], [7.387, 8.775, 23.474], [6.379, 5.324, 19.631], [2.652, 5.26, 18.228], [8.045, 2.059, 15.893], [2.463, 0.014, 21.654], [10.195, 5.272, 23.424], [6.337, 8.772, 19.537], [8.825, 1.778, 21.946], [3.58, 8.764, 21.952], [6.356, 1.578, 19.328], [4.949, -0.157, 15.783], [1.184, 6.681, 17.527], [10.239, 3.525, 21.461], [2.468, 7.012, 21.66], [7.712, 3.53, 21.666], [2.464, 3.513, 21.655], [6.744, 3.606, 17.884], [10.197, 1.773, 23.418], [6.243, 7.021, 23.059], [3.58, 1.765, 21.947], [2.472, 8.681, 17.638], [5.098, 6.247, 15.615], [9.597, 3.521, 15.684], [2.705, 1.973, 17.537], [6.431, 9.354, 12.409], [7.009, 6.763, 15.563], [5.735, 8.508, 14.592], [9.239, 6.913, 12.648], [3.094, -0.065, 12.749], [9.304, -0.132, 15.276], [0.419, 9.119, 16.531], [2.802, 0.87, 15.546], [10.721, 7.233, 14.336], [1.848, 2.547, 13.709], [3.796, 6.925, 17.92], [8.724, 5.5, 16.239], [0.686, -0.006, 14.051], [7.332, 4.525, 11.711], [1.881, 8.734, 13.223], [9.167, 7.132, 18.139]]}, "notes_on_the_results": {"known_limit": "Where our DFT code holds a lanthanide's 4f shell in the core, it uses pslibrary's PAW files with an added f projector. That projector was set by agreement with VASP, so a repeat in VASP isn't wholly independent. "}, "run_times": ["melt and quench of 2 cells with the learned potential PET-MAD, 64 runs (164 atoms): 1,965 to 4,419 s each on 4 vCPUs (AMD EPYC, Intel Xeon).", "r²SCAN relaxation in our DFT code, 128 runs (164 atoms): 109 to 863 s each on 16 vCPUs (AMD EPYC, Intel Xeon).", "HSE06 single point in our DFT code, 4 runs (164 atoms): 542 to 845 s each on 16 vCPUs (AMD EPYC, Intel Xeon)."]}